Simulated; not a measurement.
{"formula": "KLiSeCl6", "space_group": "P312", "property": "refractive index and optical absorption", "method": {"name": "r²SCAN+rVV10 by independent particles, moved to HSE06's gap, without excitons, local fields, phonons or spin–orbit coupling", "program": "dft", "known_error": "In our tests on 54 crystals with direct gaps over 1.2 eV, it missed the refractive index measured below the gap by 3% on average, while Abbe numbers were about a quarter too high, and absorption near the edge was often only half the measured."}, "notes": ["The onsets share the error of HSE06's gap. In our tests on 150 semiconductors to which it gave 1 to 4 eV, HSE06 missed the measured gap by 0.3 eV on average, and was up to about 1 eV too narrow in ionic ones.", "Coordinates of k are in the reciprocal axes of the conventional cell.", "The remaining notes are on the crystal's structure and ground state.", "The gap of a halide in r²SCAN+rVV10 is typically 25 to 35% too narrow, by our tests."], "caution": "Some of these results are doubtful; see the notes after them.", "structure": {"cell": {"a": 6.411, "c": 6.743}, "sites": [["K", "1a", 0, 0, 0], ["Li", "1d", "1/3", "2/3", 0.5], ["Se", "1f", "2/3", "1/3", 0.5], ["Cl", "6l", 0.3743, 0.0127, 0.7075]], "relaxed_in": "r²SCAN+rVV10", "starting_structure": "a calculated one from the Alexandria database"}, "values": {"refractive_index_at_long_wavelengths": 2.03, "electronic_permittivity": 4.12, "refractive_index_at_589_nm": 2.15, "refractive_index_at_589_nm_by_polarisation": {"across c": 2.16, "along c": 2.12}, "birefringence_at_long_wavelengths": 0.029, "birefringence_at_589_nm": 0.043, "abbe_number": 11, "onset_of_direct_absorption_at_1_per_μm_eV": 3.85, "onset_above_band_gap_eV": 0.02, "onset_of_direct_absorption_at_10_per_μm_eV": 3.86, "direct_absorption_at_589_nm_per_μm": 0, "efficiency_of_an_ideal_solar_cell_0.5_μm_thick_by_direct_absorption_percent": 0.2}, "ground_state": {"method": "r²SCAN+rVV10", "program": "dft", "energy_above_hull_meV_per_atom": 51, "magnetic_order": "none"}, "notes_on_the_results": {"notes": ["Every transition is moved up by 0.62 eV, which makes the least direct gap 3.85 eV, as in HSE06. The band gap in HSE06 is 3.83 eV, and without phonons nothing is absorbed between the two.", "The transition across r²SCAN+rVV10's least direct gap, at a point near k = (0.33, 0.33, 0.26), is allowed: its Kane energy 2|p|²/m is 1.13 eV, as a mean over polarisations (1.7 across c and 0.00 along c).", "Up to 11 eV, the mean ε₂, smoothed by 0.1 eV, has peaks of 12 at 4.2 eV and 10 at 5.7 eV.", "Spin–orbit coupling, which is left out, narrows the least direct gap by 0.15 eV, and may move the onsets by as much."]}, "run_times": {"this_property": ["HSE06 single point with band energies (9 atoms, 3×3×3 k-mesh, bands at 6 k-points): 22 s on 16 vCPUs (Intel Xeon).", "r²SCAN+rVV10 single point with independent-particle optics (9 atoms, 81 k-points, 79 bands, k·p interpolation between the k-points): 31 s on 4 vCPUs (Intel Xeon).", "r²SCAN+rVV10 single point with independent-particle optics (9 atoms, 81 k-points, 1 k-point for the optics, 20 empty bands): 27 s on 4 vCPUs (Intel Xeon).", "Together these used 9.7 vCPU-minutes."]}}